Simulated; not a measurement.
{"formula": "Ba5AuBi2O", "space_group": "P4/mmm", "property": "electric field gradients and quadrupole couplings", "method": {"name": "r²SCAN+rVV10", "program": "dft", "known_error": "These runs use's own PAW data, which differ from the ground state's."}, "notes": ["Spin–orbit coupling is left out, which can move the gradients at and beside Au and Bi. In our tests it moved some heavy elements' by next to nothing, and Bi's in Bi₂Se₃ by over half.", "At Ba1, Ba2, Ba3, Au and O, a coarser mesh of k-points may change the gradient by up to a quarter, or by 0.04 × 10²¹ V/m² where it is small."], "values": {"sites": {"Ba1": {"Vzz_1e21_V_per_m2": -9.14, "asymmetry": 0.0, "isotope": "137Ba", "quadrupole_coupling_size_MHz": 52.1, "highest_NQR_line_MHz": 26.1}, "Ba2": {"Vzz_1e21_V_per_m2": -20.5, "asymmetry": 0.35, "isotope": "137Ba", "quadrupole_coupling_size_MHz": 117, "highest_NQR_line_MHz": 59.7}, "Ba3": {"Vzz_1e21_V_per_m2": 5.89, "asymmetry": 0.0, "isotope": "137Ba", "quadrupole_coupling_size_MHz": 33.6, "highest_NQR_line_MHz": 16.8}, "Au": {"Vzz_1e21_V_per_m2": 30.0, "asymmetry": 0.0, "isotope": "197Au", "quadrupole_coupling_size_MHz": 397, "highest_NQR_line_MHz": 198}, "Bi": {"Vzz_1e21_V_per_m2": -3.84, "asymmetry": 0.0, "Vzz_axis": "along c (towards a neighbouring Ba)", "isotope": "209Bi", "quadrupole_coupling_size_MHz": 39.2, "highest_NQR_line_MHz": 6.54}, "O": {"Vzz_1e21_V_per_m2": 5.68, "asymmetry": 0.0, "isotope": "17O", "quadrupole_coupling_size_MHz": 3.52, "highest_NQR_line_MHz": 1.05}}}, "structure": {"cell": {"a": 5.205, "c": 12.479}, "sites": [["Ba", "1a", 0, 0, 0], ["Ba", "2e", 0, 0.5, 0.5], ["Ba", "2h", 0.5, 0.5, 0.2494], ["Au", "1c", 0.5, 0.5, 0], ["Bi", "2g", 0, 0, 0.2915], ["O", "1d", 0.5, 0.5, 0.5]], "relaxed_in": "r²SCAN+rVV10", "starting_structure": "a calculated one from the Alexandria database"}, "ground_state": {"method": "r²SCAN+rVV10", "program": "dft", "energy_above_hull_meV_per_atom": 82, "magnetic_order": "none"}, "notes_on_the_results": {"notes": ["The gradients are for atoms at rest. Vzz is the tensor's principal value of largest size. A coupling is the size of eQVzz/h, for the isotope's tabulated quadrupole moment Q (Stone, IAEA, INDC(NDS)-0833, 2021, and for Bi arXiv:2503.19488). A site's number counts its element's sites in the structure's order.", "By Löwdin's projections in the DFT code, Bi's p orbital along the axis of Vzz holds 1.32 electrons, and the two across it 1.31 each on average. These counts move charge from anions to cations, so they compare only between sites with like neighbours, and to about 0.03 electron. In our tests an imbalance of under 0.2 electron followed the gradient poorly.", "The gradient at Au is less sure than the known error says. Those of linear gold(I) were 11 to 38% too small, and those of square-planar gold(III) up to 1.9 mm/s off, most of all where the measured one is near zero."]}, "run_times": {"this_property": ["r²SCAN+rVV10 single point with electric field gradients (9 atoms, 1,210 k-points): 51 s on 4 vCPUs (Intel Xeon).", "r²SCAN+rVV10 single point with electric field gradients on a coarser k-mesh as a check (9 atoms, 576 k-points): 64 s on 4 vCPUs (Intel Xeon).", "r²SCAN+rVV10 single point (9 atoms, 256 k-points): 35 s on 4 vCPUs (AMD EPYC).", "Together these used 10 vCPU-minutes."]}}